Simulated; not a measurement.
{"formula": "SrClF", "space_group": "P4/nmm", "property": "point defect", "of": {"defect": "Cl on F's site"}, "method": {"name": "HSE06 supercell at one k-point, with the atoms held where r²SCAN left them after a search in PBEsol, and corrected for its size", "program": "VASP 6.6.1, with our DFT code for the band gap and the permittivities, and pydefect 0.10.1 for the correction", "known_error": "This sort of defect wasn't checked systematically, but donors' levels deeper than 0.1 eV were 0.3 eV from measured ones on average, and anion vacancies' 0.5 eV; it binds localised holes less deeply than our study in r²SCAN, by up to 2 eV in the widest gaps."}, "notes": ["An electron that might trap itself beside it wasn't sought.", "The remaining notes are on the crystal's structure and ground state.", "The gap of a halide in r²SCAN is typically 25 to 35% too narrow, by our tests."], "caution": "Some of these results are doubtful; see the notes after them.", "structure": {"origin_choice": 2, "cell": {"a": 4.124, "c": 6.98}, "sites": [["Sr", "2c", 0.25, 0.25, 0.2002], ["Cl", "2c", 0.25, 0.25, 0.6453], ["F", "2a", 0.75, 0.25, 0]], "relaxed_in": "r²SCAN", "starting_structure": "a measured one from the Crystallography Open Database"}, "values": {"stable_charges": null, "transition_levels": null}, "ground_state": {"method": "r²SCAN", "program": "our DFT code", "energy_above_hull_meV_per_atom": 0, "magnetic_order": "none"}, "notes_on_the_results": {"notes": ["Charges from +2 to −2 were calculated, in a supercell of 48 atoms whose images lie 10.8 Å apart. There, at one mean-value k-point, away from Γ, VASP relaxed 17 defect structures with PBEsol, and then, with r²SCAN, the best at each charge that the defect held. A relaxation stops, often at its first step in the second functional, once it is predicted to gain under 4 meV more in the first or 8 meV in the second, and that gain is counted. One that runs out of steps may have up to 50 meV left. The size correction (after Kumagai and Oba) uses a static permittivity of 8.1.", "VASP then ran HSE06 on two of the defect's structures and on the perfect cell, with the atoms held. Those are the states that were stable in r²SCAN or might become so, and the hybrid hasn't tested any other charge. The valence-band top is the perfect cell's highest level, moved by r²SCAN's step from its k-point to the true top, and the gap of 7.4 eV is HSE06's by our DFT code.", "Its levels in HSE06 aren't settled, since the study in r²SCAN, with self-interaction taken out, traps a hole on it, and the hybrid binds it less than that study does, and by under 0.6 eV if at all, on a structure from that study.", "Counting from the valence-band top, the study from r²SCAN's energies, in the same gap, has (+1/0) at 1.39 eV. That study's energy at a charge of +1 isn't plain r²SCAN's, whose self-interaction tends to spread a carrier. The trapped hole's energy is taken from its orbital, as calculated in the same structure without that carrier.", "These further numbers aren't settled. By HSE06's own states, at +1 and 0, (+1/0) lies 0.53 eV above the valence-band top."]}, "run_times": {"this_property": ["Our DFT code, r²SCAN single point (6 atoms, 72 k-points): 8 s on 4 vCPUs (Intel Xeon).", "Our DFT code, HSE06 single point (6 atoms, 75 k-points): 8 s on 16 vCPUs (Intel Xeon).", "Our DFT code, r²SCAN single point with band energies (6 atoms, 245 k-points, bands at 4 k-points): 9 s on 4 vCPUs (Intel Xeon).", "Our DFT code, r²SCAN DFPT Γ-point phonons, permittivity and Born charges with their ground state (6 atoms, 72 k-points, further k-points of its own for the field's response): 15 s on 4 vCPUs (AMD EPYC).", "pydefect, finite-size charge corrections, 22 runs: 1 to 3 s each on 4 vCPUs, summing to 55 s.", "Its runs, timed or not, include those on the perfect crystal, and the semilocal search for the defect's structures."]}}